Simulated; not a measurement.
{"formula": "Pt2CuB2", "space_group": "I4/mmm", "property": "electric field gradients and quadrupole couplings", "method": {"name": "r²SCAN", "program": "dft", "known_error": "These runs use's own PAW data, which differ from the ground state's."}, "notes": ["The gradients are for atoms at rest. Vzz is the tensor's principal value of largest size. A coupling is the size of eQVzz/h, for the isotope's tabulated quadrupole moment Q (Stone, IAEA, INDC(NDS)-0833, 2021).", "Spin–orbit coupling is left out, which can move the gradients at and beside Pt. In our tests it moved some heavy elements' by next to nothing, and Bi's in Bi₂Se₃ by over half.", "We haven't compared a gradient at Pt with measurement, so the known error doesn't cover it."], "caution": "Some of these results are doubtful; see the notes after them.", "structure": {"cell": {"a": 3.135, "c": 11.693}, "sites": [["Pt", "4e", 0, 0, 0.3744], ["Cu", "2a", 0, 0, 0], ["B", "4d", 0, 0.5, 0.25]], "relaxed_in": "r²SCAN", "starting_structure": "a calculated one from the Open Quantum Materials Database"}, "values": {"sites": {"Pt": {"Vzz_1e21_V_per_m2": -24.2, "asymmetry": 0.0, "Vzz_axis": "along c"}, "Cu": {"Vzz_1e21_V_per_m2": 3.26, "asymmetry": 0.0, "isotope": "63Cu", "quadrupole_coupling_size_MHz": 17.3, "highest_NQR_line_MHz": 8.66}, "B": {"Vzz_1e21_V_per_m2": -0.9, "asymmetry": 0.0, "isotope": "11B", "quadrupole_coupling_size_MHz": 0.881, "highest_NQR_line_MHz": 0.441}}}, "ground_state": {"method": "r²SCAN", "program": "dft", "energy_above_hull_meV_per_atom": 46, "magnetic_order": "none"}, "notes_on_the_results": {"notes": ["By Löwdin's projections in the DFT code, Pt's d orbitals hold 8.78 electrons, and dxy + dx²−y² − (dxz + dyz)/2 − dz² is +0.16, with z along the axis of Vzz. These counts move charge from anions to cations, so they compare only between sites with like neighbours, and to about 0.03 electron. A positive imbalance makes Vzz more positive, but uneven p orbitals, which aren't counted, often outweigh it.", "The gradient at Pt is what is left of large parts that cancel.", "At Cu and B, a coarser mesh of k-points may change the gradient by up to a quarter, or by 0.04 × 10²¹ V/m² where it is small."]}, "run_times": {"this_property": ["r²SCAN single point with electric field gradients (5 atoms, 8,000 k-points): 27 s on 4 vCPUs (Intel Xeon).", "r²SCAN single point with electric field gradients on a coarser k-mesh as a check (5 atoms, 3,200 k-points): 10 s on 4 vCPUs (Intel Xeon).", "r²SCAN single point (5 atoms, 1,728 k-points): 11 s on 4 vCPUs (AMD EPYC).", "Together these used 3.2 vCPU-minutes."]}}